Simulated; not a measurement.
{"formula": "BaMg2Bi2", "space_group": "P-3m1", "property": "point defect", "of": {"defect": "Fe on Mg's site"}, "method": {"name": "r²SCAN+rVV10 supercell at one k-point, searched from several starting structures in PBEsol, corrected for its size, and set against HSE06's band edges", "program": "VASP 6.6.1, with our DFT code for the band edges and the permittivity, and pydefect 0.10.1 for the correction", "known_error": "Twenty-nine levels of Ti to Cu, nearly all in tetrahedral semiconductors, were 0.2 eV from measured ones on average, but both in gaps of over 3.5 eV were 0.8 too high; formation energies were 0.5 eV off for Schottky and Frenkel pairs, nearly all in halides, and a like calculation of neutral oxygen vacancies was 0.8 eV off."}, "notes": ["Charges from +4 to −2 were calculated, in a supercell of 50 atoms whose images lie 11.8 Å apart. There, at one mean-value k-point, away from Γ, VASP relaxed 32 defect structures with PBEsol, and then, with r²SCAN+rVV10, the best at each charge that the defect held. A relaxation stops, often at its first step in the second functional, once it is predicted to gain under 4 meV more in the first or 8 meV in the second, and that gain is counted. One that runs out of steps may have up to 50 meV left. The size correction (after Kumagai and Oba) uses a static permittivity of 15.5 to 17.2 by axis.", "Where Fe has a partly filled d or f shell, its levels are less sure, since r²SCAN misplaces such a shell.", "An electron that might trap itself beside it wasn't sought. Only the nearest neighbours are listed, so longer bonds may be left out.", "The remaining notes are on the crystal's structure and ground state.", "The ground state's two gaps alone don't show whether spin–orbit coupling has inverted the bands.", "Without spin–orbit coupling, the gap in r²SCAN+rVV10 of a compound of Pb, Bi or Po can be far wider than the real one, as it is in PbTe and Bi₂Te₃.", "With spin–orbit coupling a gap in r²SCAN+rVV10 is usually too narrow, unless the bands are inverted, so it needn't be nearer the real one than the gap without."], "caution": "Some of these results are doubtful; see the notes after them.", "structure": {"cell": {"a": 4.864, "c": 8.247}, "sites": [["Ba", "1a", 0, 0, 0], ["Mg", "2d", "1/3", "2/3", 0.3778], ["Bi", "2d", "1/3", "2/3", 0.7357]], "relaxed_in": "r²SCAN+rVV10", "starting_structure": "a measured one from the Crystallography Open Database"}, "values": {"host_band_gap_eV": 1.12, "stable_charges": [1, 0, -1], "transition_levels": [{"charges": "+1/0", "above_valence_band_eV": 0.21, "below_conduction_band_eV": 0.91}, {"charges": "0/-1", "above_valence_band_eV": 0.87, "below_conduction_band_eV": 0.26}], "formation_energy_with_fermi_level_at_valence_band_top_eV": {"+1": 1.34, "0": 1.56, "-1": 2.42}, "formation_energy_with_fermi_level_in_mid_gap_eV": 1.56, "growth_for_these_energies": {"favours_the_defect": "most", "chemical_potentials_from_elements_at_0_K_eV": {"Fe": 0.0, "Mg": -0.69}, "in_equilibrium_with": ["elemental Fe", "solid BaMgBi₂ from our own calculations"]}, "unpaired_electrons": {"+1": 5, "0": 4, "-1": 3}, "capture_of_a_carrier": {"charge_before": -1, "captures": "hole", "zero_phonon_line_eV": 0.87, "relaxation_energy_eV": 0.15, "mean_phonon_energy_meV": 18, "huang_rhys_factor": 8.7, "classical_barrier_to_nonradiative_capture_eV": 0.82, "emission_peak_if_radiative_eV": 0.71, "emission_width_at_300_K_eV": 0.21}}, "ground_state": {"method": "r²SCAN+rVV10", "program": "our DFT code", "energy_above_hull_meV_per_atom": 0, "magnetic_order": "none"}, "notes_on_the_results": {"notes": ["Aligned by the mean electrostatic potential, HSE06's valence-band top lies 0.15 eV below r²SCAN+rVV10's, and its conduction-band bottom level with r²SCAN+rVV10's, whose gap is 0.97 eV with the supercell's settings. These values leave out spin–orbit coupling, which narrows the ground state's gap by 0.59 eV. Unless it is said below, a deep level stays put while those edges move, so its depth changes by that edge's shift.", "At a charge of 0, with four unpaired electrons and 94% of the atoms' spin on one Fe, it has 4 Bi at 2.85 to 2.90 Å and 3 Mg at 3.36 to 3.44 Å, where Mg had 4 Bi at 2.96 Å and 3 Mg at 3.46 Å. At a charge of −1, with three unpaired electrons and 98% of the atoms' spin on one Fe, it has 4 Bi at 2.90 to 2.93 Å and 3 Mg at 3.29 to 3.40 Å, where Mg had 4 Bi at 2.96 Å and 3 Mg at 3.46 Å. At a charge of +1, with five unpaired electrons and 83% of the atoms' spin on one Fe, it has 4 Bi at 2.76 to 2.81 Å and 3 Mg at 3.46 Å, where Mg had 4 Bi at 2.96 Å and 3 Mg at 3.46 Å.", "At a charge of −1 the defect can capture a hole from the valence-band top, which frees 0.87 eV. The atoms then move, by 2.4 amu^½ Å in mass-weighted distance, and give 0.15 eV to phonons, so the emission peaks at 0.71 eV. Of that relaxation, 0.05 eV is the correction for the cell's size, mostly for the ions' polarisation beyond it. The motion and its forces are only those within the cell. By the forces that set off that motion, the phonons' mean energy is 18 meV, and so the Huang–Rhys factor is 8.7. That makes the band 0.12 eV wide at half its height in the cold, and 0.21 eV at 300 K. The two states' parabolas cross 0.82 eV up, which is the classical barrier to capture without light. Any error in HSE06's gap passes into these energies. Stiff modes rule the phonons' mean energy, so the Huang–Rhys factor is a lower bound. This isn't the light of a transition within Fe's own d or f shells, which wasn't calculated. In our tests in GaN, this method's emission peaks were 0.15 to 0.9 eV too low.", "With the Fermi level at the valence-band top, the formation energy is 3.07 eV at a charge of +3. By these runs that charge is never stable, and in a larger cell the defect may not keep it."]}, "run_times": {"this_property": ["Our DFT code, r²SCAN single point, 2 runs (5 atoms): 4 s (75 k-points) and 6 s (288 k-points) on 4 vCPUs (AMD EPYC).", "Our DFT code, r²SCAN single point with band energies, 4 runs (5 atoms): from 5 s (75 k-points, bands at 12 k-points) to 8 s (75 k-points, bands at 68 k-points) on 4 vCPUs (AMD EPYC), summing to 26 s.", "Our DFT code, HSE06 single point with band energies (5 atoms, 144 k-points, bands at 2 k-points): 38 s on 16 vCPUs (AMD EPYC).", "Our DFT code, r²SCAN DFPT Γ-point phonons, permittivity and Born charges with their ground state (5 atoms, 196 k-points, 847-point k-mesh for the density and further k-points of its own for the field's response): 57 s on 16 vCPUs (AMD EPYC).", "pydefect, finite-size charge corrections, 36 runs: 2 to 3 s each on 4 vCPUs, summing to 74 s.", "Its runs, timed or not, include those on the perfect crystal, and any on an element, but not those behind its hull of competing phases."]}}